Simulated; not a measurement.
{"material": "A free film of polar orthorhombic (Pca2₁) Hf0.5Zr0.5O2 with (100) faces, 6 layers of cations thick, in a 1×2 cell, at its crystal's own lattice, bare, doped with 1 × (1 Ce for Hf) in the cell", "series": ["A free film of polar orthorhombic (Pca2₁) Hf0.5Zr0.5O2 with (100) faces, 6 layers of cations thick, in a 1×2 cell, at its crystal's own lattice, bare, doped with 1 × (a dopant's neutral group) in the cell. What changes is the dopant.", "A free film of Hf0.5Zr0.5O2, 6 layers of cations thick, with 4 in each, at its crystal's own lattice, doped with 1 × (1 Ce for Hf) in the cell. What changes is the phase and its face.", "A free film of a compound in the phase polar orthorhombic (Pca2₁) with (100) faces, 6 layers of cations thick, in a 1×2 cell, at its crystal's own lattice, bare, doped with 1 × (1 Ce for the host's cation) in the cell. What changes is the compound."], "method": "Plane-wave PAW DFT in VASP 6.6.1, with static nuclei and a 600 eV cutoff, on a neutral periodic film of Zr12Hf11CeO48 with 14 Å of vacuum and a dipole correction. It was cut from the crystal's r²SCAN+rVV10 structure (indexed on a cell of 5.248, 5.039 and 5.061 Å at 90.0°, 90.2° and 90.0°), with a face of 5.039 × 10.123 Å at 90.0°. Hf and Zr fill alternate planes, which cross the film. Energies are on a 2×1 k-mesh that is shifted off Γ. Levels are on a 2×1 one with Γ, which can miss a band's edge, and so are HSE06's energies, as differences from r²SCAN+rVV10's. One-shot HSE06 is HSE06's energy and levels on r²SCAN+rVV10's orbitals, without self-consistency. There is no vibrational energy, substrate or electrode. The cell has 24 cation sites, 4 in each layer, so the dopants aren't dilute. At each depth the learned potential PET-MAD, with an electrostatic term of ours, searched their sites and surroundings, from the undoped film's r²SCAN+rVV10 structure. The dopants stay in the named layers of cations, or for an anion beside them, and anything that only balances their charge may lie about a layer further. The middle is only 2 layers under a face's, so it isn't the bulk. It is both central layers, which dopants may share, so the sign of the vacuum's step there can depend on which the search took. A dopant may also take a Zr's place, and that Zr then takes a nearby Hf's in its layer. r²SCAN+rVV10 relaxed the lowest few, with every atom free and steps from PET-MAD, and the other functionals' values are single points on the lowest that keeps the phase, or failing that the lowest. For the solution energy the undoped film takes up 1 cation of fluorite CeO2 and gives off 1 cation of monoclinic HfO2. By our own mark, a doped film keeps its phase if the bonds of the half of its cations that lie furthest from the dopants are, as vectors, within 0.16 Å of the undoped film's on average.", "known_errors": ["r²SCAN+rVV10's segregation energies, against 4 estimated from annealed surfaces (Y in ZrO2 and Al2O3, Ca in MgO and Mg in Al2O3): 143% off on average (our mark is 50%), and 3 are too large in size; 4 of 4 have the right sign. This missed our marks. Their trends across dopants, and the solution energies, are unchecked.", "The crystals' ionisation energies in HSE06, one-shot or self-consistent, against 9 from photoemission on oxides and GaN: 7% off on average (our mark is 10%), and 3 are too large in size; the changes between them are 71% off (mark 50%), and 24 of 27 go the right way. This missed our marks.", "A search with twice the effort, from another seed, found a lower form, by over 0.05 eV a cell, in 3 of 35 of the dopants' depths that keep their phase. The largest gain was 1.05 eV a cell, or 70% of their mean solution energy.", "In PBEsol, Quantum ESPRESSO's energies for each area differ from VASP's by 1.1% on average, in 82 of our bare films.", "On average over the 306 of our bare Hf0.5Zr0.5O2 films that had both, one-shot HSE06 differs from self-consistent HSE06 by 0.2% in the energy for each area, +0.05 eV (+0.6%) in the ionisation energy and +0.13 eV (+2.4%) in the gap.", "A dopant's own empty level may be further off. One-shot gaps are wider than self-consistent ones by 10% in TiO2, 32% in CeO2, and within 5% of them in our other compounds that had both.", "A doped film often has several nearly tied forms, and which is lowest can change the vacuum's step by 1 eV, or as much as its whole size."], "doubts": ["Some of these results are doubtful; see the notes after them."], "thickness_at_the_crystal's_density_nm": 1.57, "segregation_energy_eV_per_Ce": {"about": "The film's energy with the dopants there, over that with them in its middle.", "in the top layer": {"r²SCAN+rVV10": -0.889, "r²SCAN": -0.885, "PBEsol": -0.924, "LDA": -0.981, "one-shot HSE06": -0.891, "methods_agree_on_the_sign": "yes"}, "in the second layer": {"r²SCAN+rVV10": -0.072, "r²SCAN": -0.065, "PBEsol": -0.071, "LDA": -0.068, "one-shot HSE06": -0.054, "methods_agree_on_the_sign": "yes"}}, "about_the_edges": "Against the vacuum beside each face. The film's own edges are its last filled and first empty levels, wherever in the film they lie.", "the_undoped_film's_own_edges_eV": {"r²SCAN+rVV10": {"top": {"ionisation_energy": 7.39, "electron_affinity": 3.5}, "bottom": {"ionisation_energy": 7.58, "electron_affinity": 3.69}, "gap": 3.89}, "one-shot HSE06": {"top": {"ionisation_energy": 8.16, "electron_affinity": 3.04}, "bottom": {"ionisation_energy": 8.35, "electron_affinity": 3.23}, "gap": 5.12}}, "about_the_sites": "Coordinations are Hoppe's effective ones, with their weighted bond lengths, and charges are Bader's.", "with_the_dopants": {"in the top layer": {"search": "PET-MAD relaxed 181 starts, of which 2 left the phase, and r²SCAN+rVV10 relaxed 5. Of PET-MAD's starts, 7 came from the forms that like dopants or hosts take. The others ended -0.20 (out of the phase), +0.13, +0.17 and +0.30 eV from this one.", "r²SCAN+rVV10_change_in_the_bonds_far_from_them_A": 0.01, "that_change_in_each_layer_from_the_top_A": [0.57, 0.2, 0.04, 0.01, 0.01, 0.01], "solution_energy_eV_per_Ce": {"r²SCAN+rVV10": -0.267, "r²SCAN": -0.261, "PBEsol": -0.36, "LDA": -0.456, "one-shot HSE06": -0.39, "methods_agree_on_the_sign": "yes"}, "change_from_the_undoped_film_in_the_top's_vacuum_over_the_bottom's_eV": {"r²SCAN+rVV10": -0.36, "r²SCAN": -0.36, "PBEsol": -0.35, "LDA": -0.36}, "the_film's_own_edges_eV": {"r²SCAN+rVV10": {"top": {"ionisation_energy": 7.04, "electron_affinity": 5.28}, "bottom": {"ionisation_energy": 7.59, "electron_affinity": 5.83}, "gap": 1.76}, "one-shot HSE06": {"top": {"ionisation_energy": 7.81, "electron_affinity": 3.35}, "bottom": {"ionisation_energy": 8.36, "electron_affinity": 3.9}, "gap": 4.46}}, "r²SCAN+rVV10_sites": [{"what": "Ce", "depth_under_the_top_layer_A": -0.45, "coordination": 4.5, "bond_A": 2.174, "bader_charge_e": 2.34}]}, "in the second layer": {"search": "PET-MAD relaxed 181 starts, of which 2 left the phase, and r²SCAN+rVV10 relaxed 2. Of PET-MAD's starts, 7 came from the forms that like dopants or hosts take. The others ended +0.15 eV from this one.", "r²SCAN+rVV10_change_in_the_bonds_far_from_them_A": 0.01, "that_change_in_each_layer_from_the_top_A": [0.08, 0.1, 0.04, 0.02, 0.01, 0.0], "solution_energy_eV_per_Ce": {"r²SCAN+rVV10": 0.551, "r²SCAN": 0.559, "PBEsol": 0.493, "LDA": 0.457, "one-shot HSE06": 0.447, "methods_agree_on_the_sign": "yes"}, "change_from_the_undoped_film_in_the_top's_vacuum_over_the_bottom's_eV": {"r²SCAN+rVV10": -0.06, "r²SCAN": -0.05, "PBEsol": -0.05, "LDA": -0.05}, "the_film's_own_edges_eV": {"r²SCAN+rVV10": {"top": {"ionisation_energy": 7.33, "electron_affinity": 5.52}, "bottom": {"ionisation_energy": 7.58, "electron_affinity": 5.77}, "gap": 1.81}, "one-shot HSE06": {"top": {"ionisation_energy": 8.11, "electron_affinity": 3.64}, "bottom": {"ionisation_energy": 8.35, "electron_affinity": 3.89}, "gap": 4.46}}, "r²SCAN+rVV10_sites": [{"what": "Ce", "depth_under_the_top_layer_A": 2.76, "coordination": 6.7, "bond_A": 2.265, "bader_charge_e": 2.39}]}, "in the middle": {"search": "PET-MAD relaxed 179 starts, of which 5 left the phase, and r²SCAN+rVV10 relaxed 3. Of PET-MAD's starts, 5 came from the forms that like dopants or hosts take. The others ended +0.04 and +0.04 eV from this one.", "r²SCAN+rVV10_change_in_the_bonds_far_from_them_A": 0.02, "that_change_in_each_layer_from_the_top_A": [0.02, 0.06, 0.09, 0.04, 0.01, 0.01], "solution_energy_eV_per_Ce": {"r²SCAN+rVV10": 0.623, "r²SCAN": 0.624, "PBEsol": 0.563, "LDA": 0.525, "one-shot HSE06": 0.501, "methods_agree_on_the_sign": "yes"}, "change_from_the_undoped_film_in_the_top's_vacuum_over_the_bottom's_eV": {"r²SCAN+rVV10": -0.05, "r²SCAN": -0.05, "PBEsol": -0.04, "LDA": -0.04}, "the_film's_own_edges_eV": {"r²SCAN+rVV10": {"top": {"ionisation_energy": 7.34, "electron_affinity": 5.48}, "bottom": {"ionisation_energy": 7.58, "electron_affinity": 5.72}, "gap": 1.86}, "one-shot HSE06": {"top": {"ionisation_energy": 8.11, "electron_affinity": 3.59}, "bottom": {"ionisation_energy": 8.36, "electron_affinity": 3.83}, "gap": 4.52}}, "r²SCAN+rVV10_sites": [{"what": "Ce", "depth_under_the_top_layer_A": 5.44, "coordination": 6.7, "bond_A": 2.261, "bader_charge_e": 2.39}]}}, "r²SCAN+rVV10_structure_with_the_dopants_in_the_top_layer": {"cell_A": [[5.039, 0.0, 0.0], [0.0, 10.123, 0.0], [0.0, 0.0, 29.4]], "fractional_positions": {"O": "0.4180 0.0611 0.7624; 0.2765 0.7801 0.7564; 0.4767 0.4946 0.7550; 0.9701 0.2683 0.7544; 0.9028 0.0187 0.6993; 0.9553 0.5188 0.6965; 0.4798 0.2487 0.6836; 0.5478 0.7462 0.6810; 0.4239 0.9986 0.6724; 0.4847 0.4963 0.6654; 0.0431 0.7416 0.6623; 0.9794 0.2562 0.6606; 0.0494 0.0206 0.6066; 0.0607 0.5182 0.6034; 0.5458 0.2288 0.5935; 0.5501 0.7296 0.5912; 0.5397 0.9813 0.5831; 0.5376 0.4791 0.5793; 0.0678 0.7723 0.5689; 0.0722 0.2739 0.5676; 0.9503 0.0292 0.5166; 0.9533 0.5279 0.5150; 0.4745 0.2293 0.5034; 0.4756 0.7306 0.5024; 0.4758 0.9814 0.4930; 0.4785 0.4818 0.4911; 0.9468 0.7784 0.4778; 0.9451 0.2777 0.4769; 0.0659 0.0298 0.4267; 0.0657 0.5293 0.4257; 0.5404 0.2315 0.4141; 0.5416 0.7321 0.4137; 0.5391 0.9830 0.4016; 0.5388 0.4833 0.4006; 0.0697 0.7770 0.3880; 0.0699 0.2770 0.3875; 0.9610 0.0239 0.3359; 0.9625 0.5232 0.3352; 0.4887 0.2318 0.3262; 0.4897 0.7320 0.3260; 0.4858 0.9828 0.3073; 0.4869 0.4828 0.3066; 0.9683 0.7652 0.2984; 0.9666 0.2656 0.2980; 0.0057 0.9967 0.2433; 0.0066 0.4972 0.2428; 0.5008 0.2284 0.2377; 0.5025 0.7295 0.2376", "Ce": "0.6090 0.8975 0.7380", "Zr": "0.7164 0.3788 0.7206; 0.2809 0.6224 0.7152; 0.2833 0.8558 0.6271; 0.2787 0.3570 0.6255; 0.7481 0.8551 0.5371; 0.7487 0.3550 0.5368; 0.2732 0.8563 0.4474; 0.2713 0.3561 0.4472; 0.7494 0.8581 0.3576; 0.7497 0.3582 0.3574; 0.2640 0.8580 0.2683; 0.2632 0.3581 0.2681", "Hf": "0.1838 0.1480 0.7172; 0.7312 0.1014 0.6391; 0.7669 0.6147 0.6360; 0.2728 0.1037 0.5483; 0.2766 0.6034 0.5465; 0.7411 0.1057 0.4580; 0.7436 0.6060 0.4571; 0.2727 0.1084 0.3675; 0.2724 0.6085 0.3670; 0.7477 0.1132 0.2756; 0.7491 0.6133 0.2753"}}, "notes_on_the_results": {"doubts": ["The film with the dopants in the top layer is only metastable. Another, in which the bonds far from them change by 0.44 Å, lies 0.20 eV a cell lower in r²SCAN+rVV10. No barrier towards the lower film was calculated, so this one may only rest on a shoulder on the way there.", "With the host's own atoms put back, the film with the dopants in the top layer relaxes in PET-MAD to 0.32 eV over the undoped film, so its values probably include a lasting rearrangement of the host.", "The undoped film may have such a lower form too, whether or not its own record has found one, so this doesn't show that the dopants cause it."]}, "run_times": ["a crystal's r²SCAN+rVV10 relaxation in VASP, with steps from PET-MAD, 3 runs (12 atoms): 281 to 473 s each on 16 vCPUs (AMD EPYC, Intel Xeon).", "a search of the faces with the learned potential PET-MAD, 4 runs (36 to 72 atoms): 195 to 496 s each on 16 vCPUs (AMD EPYC, Intel Xeon).", "a film's r²SCAN+rVV10 relaxation in VASP, with steps from PET-MAD, 14 runs (36 to 72 atoms): 745 to 1,924 s each on 16 vCPUs (AMD EPYC, Intel Xeon).", "a search of the dopants' sites with the learned potential PET-MAD, 6 runs (72 atoms): 95 to 266 s each on 32 vCPUs (AMD EPYC, Intel Xeon).", "a search of the dopants' sites with the learned potential PET-MAD, 4 runs (72 atoms): 22 to 145 s each on 8 vCPUs (AMD EPYC).", "a film's single points in VASP, in r²SCAN+rVV10, r²SCAN, PBEsol and the LDA, with Bader's charges by critic2, 4 runs (72 atoms): 1,575 to 3,618 s each on 16 vCPUs (AMD EPYC, Intel Xeon).", "a film's one-shot HSE06 single point in VASP, after one in r²SCAN+rVV10, 4 runs (72 atoms): 1,021 to 2,569 s each on 16 vCPUs (AMD EPYC).", "a crystal's single points in VASP, in r²SCAN+rVV10, r²SCAN, PBEsol and the LDA, with Bader's charges by critic2 (24 atoms): 302 s on 8 vCPUs (AMD EPYC).", "a crystal's one-shot HSE06 single point in VASP, after one in r²SCAN+rVV10 (24 atoms): 170 s on 16 vCPUs (AMD EPYC).", "a crystal's single points in VASP, in r²SCAN+rVV10, r²SCAN, PBEsol and the LDA, with Bader's charges by critic2, 2 runs (12 atoms): 176 to 230 s each on 16 vCPUs (AMD EPYC).", "a crystal's one-shot HSE06 single point in VASP, after one in r²SCAN+rVV10, 2 runs (12 atoms): 135 to 158 s each on 8 vCPUs (AMD EPYC)."]}